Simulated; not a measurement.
{"formula": "SrCuScSe3", "space_group": "P2_1/m", "property": "point defect", "of": {"defect": "La on Sr's site"}, "method": {"name": "DD-RSH-CAM supercell at one k-point, with the atoms held where r²SCAN left them after a search in PBEsol, and corrected for its size", "program": "VASP 6.6.1, with our DFT code for the band gap and the permittivities, and pydefect 0.10.1 for the correction", "known_error": "Seventeen donors' levels were 0.19 eV from measured ones on average, but the six deeper than 0.1 eV were 0.4 off and the worst 1.7."}, "notes": ["Charges from +1 to −1 were calculated, in a supercell of 48 atoms whose images lie 10.4 Å apart. There, at one mean-value k-point, away from Γ, VASP relaxed ten defect structures with PBEsol, and then, with r²SCAN, the best at each charge that the defect held. A relaxation stops, often at its first step in the second functional, once it is predicted to gain under 4 meV more in the first or 8 meV in the second, and that gain is counted. One that runs out of steps may have up to 50 meV left. The size correction (after Kumagai and Oba) uses a static permittivity of 12.4 to 18.1 by axis.", "VASP then ran DD-RSH-CAM on two of the defect's structures and on the perfect cell, with the atoms held. Those are the states that were stable in r²SCAN or might become so, with any other spin that lay lowest in PBEsol but that neither of the two could hold, and the hybrid hasn't tested any other charge. The valence-band top is the perfect cell's highest level, moved by r²SCAN's step from its k-point to the true top, and the gap of 1.8 eV is DD-RSH-CAM's by our DFT code. DD-RSH-CAM's share of exact exchange falls from 100% at short range to 14% at long range, which is the inverse of the crystal's electronic permittivity, and is half way between at 0.4 Å. In our tests DD-RSH-CAM gives Cu₂O its measured gap, but makes those of CuCl, CuBr and CuI 0.5 to 0.8 eV too wide.", "Only the nearest neighbours are listed, so longer bonds may be left out.", "A shallow level's depth isn't the hybrid's own, since the model takes its mass and permittivity from the study in r²SCAN.", "The remaining notes are on the crystal's structure and ground state.", "r²SCAN puts Cu's and Ag's filled d levels too high, so such a compound's gap is typically 0.6 to 1.1 eV too narrow, and can close."], "caution": "Some of these results are doubtful; see the notes after them.", "values": {"host_band_gap_eV": 1.79, "stable_charges": [1, 0], "transition_levels": [{"charges": "+1/0", "above_valence_band_eV": 1.76, "below_conduction_band_eV": 0.03, "kind": "shallow donor"}]}, "structure": {"cell": {"a": 8.25, "b": 3.975, "c": 8.936, "beta": 105.5}, "sites": [["Sr", "2e", 0.1986, 0.25, 0.2465], ["Cu", "2e", 0.0796, 0.25, 0.5853], ["Sc", "2e", 0.676, 0.25, 0.1618], ["Se", "2e", 0.1067, 0.25, 0.8649], ["Se", "2e", 0.5533, 0.25, 0.8432], ["Se", "2e", 0.7656, 0.25, 0.4726]], "relaxed_in": "r²SCAN", "starting_structure": "a calculated one from the Open Quantum Materials Database"}, "ground_state": {"method": "r²SCAN", "program": "our DFT code", "energy_above_hull_meV_per_atom": 6, "magnetic_order": "none"}, "notes_on_the_results": {"notes": ["As the Fermi level rises through the gap, the defect's charge goes from +1 to 0. (+1/0) is shallow: no deeper state of its electron was found, and a hydrogen-like model with a calculated band mass of 0.57 free-electron masses binds it by roughly 0.032 eV. No negative state was found to be stable in the gap.", "Counting from the valence-band top, the study from r²SCAN's energies, in HSE06's gap of 1.3 eV, has (+1/0) shallow, about 0.032 eV from the conduction-band bottom by a hydrogen-like model.", "At a charge of +1, it has 7 Se at 3.08 to 3.28 Å and 3 Cu at 3.38 to 3.61 Å, where Sr had 7 Se at 3.11 to 3.29 Å and 3 Cu at 3.42 to 3.65 Å.", "In DD-RSH-CAM some of the charge is in a band at a charge of 0, so that state is left out.", "Where La has a partly filled d or f shell, its levels are less sure, since its structures and spins come from semilocal functionals, and a hybrid too can misplace such a shell. At a charge of −1 the extra electrons spread widely from each of the search's usual starting structures that settled in PBEsol, whose conduction band lies too low. So four distorted starting structures were relaxed again at a k-point where that band lies 0.22 eV higher. None gave a settled structure with those electrons localised in the gap. A DX centre isn't ruled out.", "These further numbers aren't settled. A state at a charge of 0 isn't counted, since some of the charge is in a band. If it is counted, then by DD-RSH-CAM's own states, at +1 and 0, (+1/0) lies 0.02 eV below the conduction-band bottom. The energy of so spread an electron depends on the cell. At its one k-point, the perfect crystal's lowest empty level lies 0.53 eV above the conduction-band bottom, and the electron gains up to 0.24 eV by exchange with itself.", "The remaining notes are on the crystal's structure and ground state.", "The crystal lies 6 meV per atom above another structure of this formula, one from OQMD in space group Cmcm."]}, "run_times": {"this_property": ["Our DFT code, r²SCAN DFPT permittivity and Born charges with their ground state (12 atoms, 144 k-points, further k-points of its own for the field's response): 3.0 min on 16 vCPUs (Intel Xeon).", "Our DFT code, RPA@r²SCAN dielectric matrix at one q-point with its ground state (12 atoms, 2 k-points, 1,178 empty bands, 150 eV screening cutoff): 46 s on 16 vCPUs (Intel Xeon).", "Our DFT code, DD-RSH-CAM single point (12 atoms, 48 k-points): 3.4 min on 16 vCPUs (Intel Xeon).", "Our DFT code, DD-RSH-CAM's screened stand-in single point with band energies (12 atoms, 48 k-points, bands at 1 k-point): 2.3 min on 16 vCPUs (Intel Xeon).", "Our DFT code, r²SCAN single point (12 atoms, 36 k-points): 12 s on 4 vCPUs (AMD EPYC).", "Our DFT code, HSE06 single point with band energies (12 atoms, 48 k-points, bands at 1 k-point): 1.7 min on 16 vCPUs (AMD EPYC).", "Our DFT code, r²SCAN single point with band energies (12 atoms, 72 k-points, bands at 4 k-points): 20 s on 4 vCPUs (AMD EPYC).", "Our DFT code, r²SCAN DFPT Γ-point phonons, permittivity and Born charges with their ground state (12 atoms, 144 k-points, further k-points of its own for the field's response): 2.5 min on 16 vCPUs (AMD EPYC).", "pydefect, finite-size charge corrections, 10 runs: 2 to 3 s each on 4 vCPUs (AMD EPYC), summing to 24 s.", "Its runs, timed or not, include those on the perfect crystal, and the semilocal search for the defect's structures."]}}